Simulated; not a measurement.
{"formula": "TiBr2", "space_group": "P-3m1", "property": "an error bar on a formation energy", "method": {"name": "BEEF-vdW's ensemble, starting from the crystal as relaxed in r²SCAN+U+rVV10 (U = 1.4 eV on Ti)", "program": "VASP 6.6.1", "settings": {"compare": "elements"}, "run_in": "BEEF-vdW", "as_run": ["Energies in BEEF-vdW, by VASP. Each spread is one standard deviation over its ensemble of functionals, with the structures and densities held.", "The crystal was relaxed again in BEEF-vdW, from its ground state's magnetic order, and its volume grew by 5.3%."], "by_quantity": ["formation energy: BEEF-vdW, with its ensemble's spread"], "in_general": "The crystal, its elements and competing phases are relaxed in BEEF-vdW, a trained functional with an ensemble of variants (Wellendorff et al., 2012). Of our 124 nonmagnetic compounds, 65% had a measured enthalpy within one spread. BEEF-vdW's formation enthalpies were 0.18 eV per atom too shallow for insulators, 0.12 for carbides, nitrides and borides, and about right for intermetallics. The spread misses errors that all variants share, as in NiO. VASP gives the energies, their parts, forces and stresses, and ASE makes the ensemble's members from the parts. Our own scripts step the structures to their minima, take differences between phases, and work out the members' spread and shares."}, "notes": ["Energies in BEEF-vdW, by VASP. Each spread is one standard deviation over its ensemble of functionals, with the structures and densities held.", "It wasn't set against any competing phase.", "BEEF-vdW is run without the Hubbard U that the ground state had on Ti, so a partly filled shell's gap may shrink or close.", "All the ensemble's functionals are GGAs, so its spread leaves out what a U or exact exchange would do to d or f electrons with moments. Our 124 test compounds had no moments."], "caution": "Some of these results are doubtful; see the notes after them.", "values": {"formation_energy_in_BEEF-vdW_in_eV_per_atom": "-1.104 (relaxed again to a c axis 7% longer than its ground state's)", "spread_of_the_formation_energy_over_BEEF-vdW's_ensemble_in_eV_per_atom": "0.188 (relaxed again to a c axis 7% longer than its ground state's)"}, "structure": {"cell": {"a": 3.894, "c": 6.214}, "sites": [["Ti", "1a", 0, 0, 0], ["Br", "2d", "1/3", "2/3", 0.2443]], "relaxed_in": "r²SCAN+U+rVV10 (U = 1.4 eV on Ti)", "starting_structure": "a calculated one from the Materials Project"}, "notes_on_the_results": {"notes": ["The crystal was relaxed again in BEEF-vdW, from its ground state's magnetic order, and its volume grew by 5.3%.", "Formation energy: −1.104 eV per atom, with a spread of 0.188, from hcp Ti (space group P6_3/mmc) and solid Br₂ (space group Cmce).", "In BEEF-vdW the crystal relaxed again to a c axis 7% longer than its ground state's. So a difference from a value for the ground state's structure may be partly the structure's."], "on_the_method": {"uncertainty_of_the_calculation": {"formation energy": "0.19 eV per atom"}}}, "run_times": {"this_calculation": ["VASP, BEEF-vdW single point, 2 runs (6 atoms, spin-polarised): 42 s (36 k-points, light settings) and 2.5 min (128 k-points) on 16 vCPUs (AMD EPYC).", "The learned potential PET-OMat, finite-difference Hessian to precondition DFT's relaxation, 3 runs (6 atoms): 8 to 9 s each on 4 vCPUs (Intel Xeon), summing to 26 s.", "VASP, BEEF-vdW relaxation, 3 runs (6 atoms, spin-polarised): from 4.3 min (135 k-points, 3 steps) to 8.0 min (60 k-points, 6 steps) on 16 vCPUs (AMD EPYC), summing to 18 min.", "VASP, BEEF-vdW single point with its error ensemble, 3 runs: from 30 s (2 atoms, 3,888 k-points) to 4.1 min (6 atoms, 135 k-points, spin-polarised) on 16 vCPUs (AMD EPYC), summing to 5.1 min.", "Together these used 7.0 vCPU-hours."]}}